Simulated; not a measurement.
{"formula": "TaN", "space_group": "I4_1md", "property": "refractive index and optical absorption", "method": {"name": "r²SCAN with spin–orbit coupling, by independent particles, with the shift that would give HSE06's gap without the coupling, and without excitons, local fields or phonons", "program": "dft", "known_error": "In our tests it missed 15 measured gaps of compounds of Tl, Pb or Bi by 0.4 eV on average, mostly too low, and eight refractive indices were 4% too high."}, "notes": ["Each transition is smeared by 0.1 eV, which limits how well an onset is placed.", "The onsets share the error of HSE06's gap. In our tests on 150 semiconductors to which it gave 1 to 4 eV, HSE06 missed the measured gap by 0.3 eV on average, and was up to about 1 eV too narrow in ionic ones.", "The remaining notes are on the crystal's structure and ground state.", "With spin–orbit coupling a gap in r²SCAN is usually too narrow, so it needn't be nearer the real one than the gap without."], "values": {"refractive_index_at_long_wavelengths": 4.2, "electronic_permittivity": 17.6, "refractive_index_at_589_nm": 5.34, "refractive_index_at_589_nm_by_polarisation": {"across c": 5.48, "along c": 5.06}, "birefringence_at_long_wavelengths": 0.249, "birefringence_at_589_nm": 0.423, "abbe_number": null, "onset_of_direct_absorption_at_1_per_μm_eV": 1.1, "onset_above_band_gap_eV": 0.32, "onset_of_direct_absorption_at_10_per_μm_eV": 1.73, "direct_absorption_at_589_nm_per_μm": 24, "efficiency_of_an_ideal_solar_cell_0.5_μm_thick_by_direct_absorption_percent": 19.8}, "measured": ["Measured on TaN (phase not stated): refractive index 3.538 (film, at 488 nm).", "Measured on TaN (phase not stated): refractive index 3.343 (film, at 632.8 nm)."], "structure": {"cell": {"a": 2.901, "c": 10.239}, "sites": [["Ta", "4a", 0, 0, 0], ["N", "4a", 0, 0, 0.4185]], "relaxed_in": "r²SCAN", "starting_structure": "a calculated one from the Alexandria database"}, "ground_state": {"method": "r²SCAN", "program": "dft", "energy_above_hull_meV_per_atom": 60, "magnetic_order": "none"}, "notes_on_the_results": {"notes": ["Every transition is moved up by 0.35 eV, which without the coupling would make the least direct gap 1.42 eV, as in HSE06. The coupling narrows r²SCAN's least direct gap by 0.39 eV, to 0.67 eV, which the shift makes 1.03 eV. It narrows r²SCAN's band gap by 0.23 eV, and the same change turns the 1.01 eV in HSE06 into 0.78 eV.", "Some polarisation reaches 1 per μm at 1.07 eV, and at 1.36 eV all of them do, a spread of 0.29 eV. By axis, it is first reached at 1.07 eV across c and 1.36 eV along c.", "Up to 8 eV, the mean ε₂, smoothed, has peaks of 23 at 2.5 eV and 13 at 6.9 eV.", "Light of 589 nm lies above the direct gap, so the index there is the real part of a complex one, which we haven't tested and which can change fast with the wavelength. The mean index doesn't rise from 656 nm to 486, where it is 5.09 and 4.69, so it has no Abbe number.", "Sunlight (AM1.5G) offers 55.5 mA/cm² above the band gap of 0.78 eV, of which a film 500 nm thick on a mirror, with no reflection at its front, absorbs 43.3 by direct transitions. With only the radiative loss of a perfect absorber with that gap, a film's efficiency would be 19.8%.", "Without the coupling, by the same functional and shift, absorption would reach 1 per μm at 1.42 eV, which is 0.41 eV above its band gap of 1.01 eV; the spread between polarisations would be 0.16 eV; at 589 nm the absorption would be 19 per μm and the index 5.23; a film's efficiency would be 20.4%.", "The remaining notes are on the crystal's structure and ground state.", "The crystal lies 60 meV per atom above another structure of this formula, a measured one (COD 2106407) in space group P-62m.", "At its size, the gap in r²SCAN is typically 20 to 40% too narrow, by our tests, and can be under half the real one."]}, "run_times": {"this_property": ["HSE06 single point with band energies (4 atoms, 486 k-points, bands at 5 k-points): 16 s on 16 vCPUs (AMD EPYC).", "HSE06 single point (4 atoms, 486 k-points): 25 s on 16 vCPUs (AMD EPYC).", "r²SCAN+SOC single point with band energies (4 atoms, 400 k-points, with a search for the band edges over many further k-points): 10 s on 4 vCPUs (AMD EPYC).", "r²SCAN+SOC single point with independent-particle optics (4 atoms, 576 k-points, 72,000-point k-mesh for the optics, 44 empty bands): 8.9 min on 16 vCPUs (AMD EPYC).", "r²SCAN single point with independent-particle optics (4 atoms, 576 k-points, 72,000-point k-mesh for the optics, 22 empty bands): 81 s on 16 vCPUs (AMD EPYC).", "r²SCAN single point with independent-particle optics (4 atoms, 800 k-points, 22 empty bands): 82 s on 4 vCPUs (AMD EPYC).", "Together these used 3.0 vCPU-hours."]}}